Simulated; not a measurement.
{"formula": "TmCu3Mn4O12", "space_group": "Im-3", "property": "electric field gradients and quadrupole couplings", "method": {"name": "r²SCAN+U (U = 3 eV on Cu and 1.7 eV on Mn)", "program": "our DFT code", "known_error": "In our tests on 74 crystals, none a known magnet or with a U, 83 quadrupole couplings lay typically 10% from the measured ones, but small ones can be far off, and in four salts with nearly degenerate d orbitals Fe's Mössbauer splittings were mostly 1.6 to 3 times too large."}, "notes": ["The gradients are for atoms at rest. Vzz is the tensor's principal value of largest size. A coupling is the size of eQVzz/h, for the isotope's tabulated quadrupole moment Q (Stone, IAEA, INDC(NDS)-0833, 2021).", "The gradients are those of the magnetic state, whose order, uneven filling of the orbitals or slight distortion can give a site a gradient or an asymmetry that the structure's symmetry forbids. Where it makes a site's atoms differ, the largest is given. An NQR line leaves out the hyperfine field of that order, which would split it.", "In our tests on five metals of lanthanides with 4f in the core, each relaxed in both codes, our DFT code's and VASP's gradients at atoms other than the lanthanide and Pt differed by up to a quarter, and small ones and their asymmetries by more.", "Any hyperfine field from the 4f moments of Tm is left out.", "The remaining notes are on the crystal's structure and ground state.", "Tm is calculated as trivalent, with its 4f electrons held in the core, so their moment and levels are left out. Its PAW file is pslibrary's, regenerated with an added f projector that was set by agreement with VASP.", "r²SCAN+U can choose the wrong magnetic order, or give one to a crystal that really has none."], "caution": "Some of these results are doubtful; see the notes after them.", "structure": {"cell": {"a": 7.241}, "sites": [["Tm", "2a", 0, 0, 0], ["Cu", "6b", 0, 0.5, 0.5], ["Mn", "8c", 0.25, 0.25, 0.25], ["O", "24g", 0, 0.1772, 0.2959]], "relaxed_in": "r²SCAN+U (U = 3 eV on Cu and 1.7 eV on Mn)", "starting_structure": "a calculated one from the Materials Project"}, "values": {"sites": {"Tm": {"Vzz_1e21_V_per_m2": 0.0}, "Cu": {"Vzz_1e21_V_per_m2": -8.98, "asymmetry": 0.33, "Vzz_axis": "along ⟨100⟩", "isotope": "63Cu", "quadrupole_coupling_size_MHz": 47.8, "highest_NQR_line_MHz": 24.3}, "Mn": {"Vzz_1e21_V_per_m2": -1.42, "asymmetry": 0.0, "isotope": "55Mn", "quadrupole_coupling_size_MHz": 11.4, "highest_NQR_line_MHz": 3.41}, "O": {"Vzz_1e21_V_per_m2": -7.77, "asymmetry": 0.89, "isotope": "17O", "quadrupole_coupling_size_MHz": 4.81, "highest_NQR_line_MHz": 1.3}}}, "ground_state": {"method": "r²SCAN+U", "program": "our DFT code", "energy_above_hull_meV_per_atom": 12, "magnetic_order_without_4f_moments": "ferrimagnetic"}, "notes_on_the_results": {"notes": ["By Löwdin's projections, Cu's d orbitals hold 9.30 electrons, and dxy + dx²−y² − (dxz + dyz)/2 − dz² is −0.61, with z along the axis of Vzz. These counts move charge from anions to cations, so they compare only between sites with like neighbours, and to about 0.03 electron. A positive imbalance makes Vzz more positive, but uneven p orbitals, which aren't counted, often outweigh it.", "At Mn and O, a coarser mesh of k-points may change the gradient by up to a quarter, or by 0.04 × 10²¹ V/m² where it is small.", "Where the asymmetry is near 1, Vzz's sign and axis say little.", "The remaining notes are on the crystal's structure and ground state.", "The electrons with a U may settle in several states, and this is the lowest that a search found in this cell.", "The ground state's Fermi level lies about 0.6 eV above a gap of about 0.4 eV, with 1 electron between them for every 20 atoms.", "The crystal comes out as a metal with its U, which suits insulators: a U favours moments, and an order of charges or orbitals that would open a gap can be missed."]}, "run_times": {"this_property": ["Our DFT code, r²SCAN+U single point with electric field gradients, 2 runs (20 atoms, spin-polarised): 16 s (8×8×8 k-mesh) and 35 s (10×10×10 k-mesh) on 16 vCPUs (AMD EPYC).", "Our DFT code, r²SCAN+U single point (20 atoms, 8×8×8 k-mesh, spin-polarised): 25 s on 16 vCPUs (AMD EPYC).", "Together these used 20 vCPU-minutes."]}}